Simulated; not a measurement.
{"formula": "C24H22CuN4O10S2", "space_group": "P-1", "property": "orbital make-up of the electronic states", "method": {"name": "r²SCAN+rVV10, with Löwdin's projections of the states", "program": "our DFT code", "known_error": "In our tests on 61 crystals, our DFT code and VASP agreed within 0.05 eV on a centre and 1 point on a share nine times in ten, but another choice of orbitals often changes a share by 10 to 60% of itself, and typically moves a centre by 0.1 eV, or by 0.3 for an early metal's d and 0.7 for a metal's p."}, "notes": ["Our DFT code projects the states on free atoms' orbitals, made orthogonal by Löwdin's method, and our own script averages over energy, so counts and shares are approximate.", "A shell's centre is the mean energy of the middle 80% of its filled states, over all its element's atoms, and its marks are the means around their 10% and 90% points. Its count includes its share of the bonds, so a formally empty shell has one too.", "Energies are from the valence-band top, and states are counted down to −12 eV. A shell may have gaps between its marks, so its centre is a mean and needn't be a level. Weight in a distant band can pull a mark far out, and the centre too.", "The shares of the highest filled and the lowest empty state are means over any states that are degenerate with them. Those within 0.3 eV can differ, since a flatter band nearby can outweigh that state.", "The rest of the states lies in shells that aren't named, such as most elements' outer s, or in no orbital, as between the atoms. Most metals' empty p shells aren't projected on, so their neighbours' counts and shares take in part of that weight.", "The remaining notes are on the crystal's structure and ground state.", "r²SCAN binds monovalent Cu in oxides too weakly against divalent Cu and the metal, by about 0.1 eV for each Cu atom in our test against measurement. So it makes Cu₂O unstable against CuO and Cu, though the real one is stable.", "Without a U, the gap in r²SCAN+rVV10 of a compound with moments on an open d shell can be several times too narrow.", "r²SCAN+rVV10 can choose the wrong magnetic order, or give one to a crystal that really has none."], "caution": "Some of these results are doubtful; see the notes after them.", "structure": {"cell": {"a": 7.85, "b": 8.399, "c": 10.743, "alpha": 92.94, "beta": 110.35, "gamma": 112.97}, "sites": [["N", "2i", 0.0998, 0.8638, 0.9181], ["N", "2i", 0.313, 0.2377, 0.3993], ["H", "2i", 0.0069, 0.7883, 0.3031], ["H", "2i", 0.0709, 0.3932, 0.3902], ["H", "2i", 0.1568, 0.8924, 0.5546], ["H", "2i", 0.182, 0.6811, 0.194], ["H", "2i", 0.2311, 0.5593, 0.7282], ["H", "2i", 0.2527, 0.2455, 0.8827], ["H", "2i", 0.2686, 0.355, 0.0131], ["H", "2i", 0.2699, 0.3015, 0.4581], ["H", "2i", 0.3523, 0.907, 0.0879], ["H", "2i", 0.4485, 0.712, 0.9728], ["H", "2i", 0.4707, 0.8777, 0.6936], ["Cu", "1a", 0, 0, 0], ["C", "2i", 0.0252, 0.6732, 0.7152], ["C", "2i", 0.0183, 0.2166, 0.2135], ["C", "2i", 0.1471, 0.7854, 0.3649], ["C", "2i", 0.1949, 0.6458, 0.7819], ["C", "2i", 0.1961, 0.1772, 0.2668], ["C", "2i", 0.2295, 0.8408, 0.5052], ["C", "2i", 0.2463, 0.7256, 0.3036], ["C", "2i", 0.2633, 0.839, 0.9822], ["C", "2i", 0.3156, 0.73, 0.9169], ["C", "2i", 0.4075, 0.8343, 0.5846], ["C", "2i", 0.4267, 0.7199, 0.381], ["C", "2i", 0.4917, 0.2264, 0.4759], ["O", "2i", 0.1759, 0.2595, 0.9334], ["O", "2i", 0.2247, 0.0885, 0.1853], ["O", "2i", 0.3072, 0.3955, 0.615], ["O", "2i", 0.3545, 0.1903, 0.7615], ["O", "2i", 0.3868, 0.5062, 0.1783], ["S", "2i", 0.4529, 0.3452, 0.7116]], "relaxed_in": "r²SCAN+rVV10", "starting_structure": "a measured one from the Crystallography Open Database"}, "values": {"filled_shells": {"N 2p": {"electrons_per_atom": 3.5, "centre_eV": -5.88, "lower_mark_eV": -10.8, "upper_mark_eV": -1.9}, "H 1s": {"electrons_per_atom": 0.6, "centre_eV": -6.42, "lower_mark_eV": -10.2, "upper_mark_eV": -3.6}, "Cu 3d": {"electrons_per_atom": 9.2, "centre_eV": -2.13, "lower_mark_eV": -4.6, "upper_mark_eV": -0.4}, "C 2p": {"electrons_per_atom": 2.7, "centre_eV": -5.22, "lower_mark_eV": -9.9, "upper_mark_eV": -1.4}, "O 2p": {"electrons_per_atom": 4.9, "centre_eV": -3.78, "lower_mark_eV": -7.6, "upper_mark_eV": -1.3}, "S 3p": {"electrons_per_atom": 1.5, "centre_eV": -7.05, "lower_mark_eV": -10.7, "upper_mark_eV": -4.7}}, "shares_within_0.3_eV_of_the_valence_band_top_percent": {"Cu 3d": 63, "O 2p": 28, "N 2p": 2, "C 2p": 2, "the rest": 4}, "shares_within_0.3_eV_of_the_conduction_band_bottom_percent": {"Cu 3d": 62, "O 2p": 12, "N 2p": 12, "C 2p": 3, "H 1s": 1, "the rest": 9}, "shares_of_the_highest_filled_state_percent": {"Cu 3d": 63, "O 2p": 28, "N 2p": 2, "C 2p": 2, "the rest": 4}, "shares_of_the_lowest_empty_state_percent": {"Cu 3d": 62, "O 2p": 12, "N 2p": 12, "C 2p": 3, "H 1s": 1, "the rest": 9}, "other_spins_edge_below_the_valence_band_top_eV": 0.32, "other_spins_edge_above_the_conduction_band_bottom_eV": 0.63, "top_and_bottom_have_opposite_spins": false}, "ground_state": {"method": "r²SCAN+rVV10", "program": "our DFT code", "energy_above_hull_meV_per_atom": 217, "magnetic_order": "ferromagnetic", "kind_of_order_is_decided_in_this_method": false}, "notes_on_the_results": {"notes": ["What a shell has below the lowest energy that is counted, as in the 2s bands of N, O and F, is left out, so its count can be short. That limit may run through a band here, so the marks and centres of N 2p, H 1s and S 3p may depend on it.", "The remaining notes are on the crystal's structure and ground state.", "Its volume ends 7% smaller than in the measured structure from which it began. The calculation leaves out thermal and zero-point expansion.", "The magnetic order is undecided, since the lowest states are too close to rank with confidence. The spins lie 7.8 Å or more apart and hardly couple, so they would be paramagnetic at all but the lowest temperatures."]}, "run_times": {"this_property": ["Our DFT code, r²SCAN+rVV10 single point with density of states (63 atoms, 48 k-points, 432-point k-mesh for the density of states, spin-polarised): 12 min on 16 vCPUs (Intel Xeon)."]}}